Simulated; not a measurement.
{"formula": "Mg17GaAl11", "space_group": "Cm", "property": "orbital make-up of the electronic states", "method": {"name": "r²SCAN, with Löwdin's projections of the states", "program": "our DFT code", "known_error": "In our tests on 61 crystals, our DFT code and VASP agreed within 0.05 eV on a centre and 1 point on a share nine times in ten, but another choice of orbitals often changes a share by 10 to 60% of itself, and typically moves a centre by 0.1 eV, or by 0.3 for an early metal's d and 0.7 for a metal's p."}, "notes": ["Our DFT code projects the states on free atoms' orbitals, made orthogonal by Löwdin's method, and our own script averages over energy, so counts and shares are approximate.", "A shell's centre is the mean energy of the middle 80% of its filled states, over all its element's atoms, and its marks are the means around their 10% and 90% points. Its count includes its share of the bonds, so a formally empty shell has one too.", "Energies are from the Fermi level, and states are counted down to −17 eV. A shell may have gaps between its marks, so its centre is a mean and needn't be a level. Weight in a distant band can pull a mark far out, and the centre too.", "Densities of states are of both spins, and are converged to about 5%, except beside narrow peaks and in dips. Those at the Fermi level are averaged over about 0.1 eV, so beside a steep edge they take in its tail."], "caution": "Some of these results are doubtful; see the notes after them.", "values": {"filled_shells": {"Ga 4s": {"electrons_per_atom": 1.4, "centre_eV": -6.41, "lower_mark_eV": -9.2, "upper_mark_eV": -1.6}, "Ga 4p": {"electrons_per_atom": 3.1, "centre_eV": -3.25, "lower_mark_eV": -6.5, "upper_mark_eV": -0.9}, "Al 3p": {"electrons_per_atom": 3.0, "centre_eV": -3.24, "lower_mark_eV": -6.6, "upper_mark_eV": -0.9}}, "states_at_the_fermi_level_per_eV_per_atom": 0.32, "mean_states_per_eV_per_atom_in_ranges_from_the_fermi_level": {"−1.5 to 0 eV": 0.34, "−0.3 to 0 eV": 0.33, "0 to 0.3 eV": 0.32, "0 to 1.5 eV": 0.41}, "shares_at_the_fermi_level_percent": {"Al 3p": 37, "Ga 4p": 3, "Ga 4s": 1, "the rest": 58}, "states_at_the_fermi_level_per_eV_per_atom_of_its_element": {"Ga 4s": 0.087, "Ga 4p": 0.31, "Al 3p": 0.31}}, "structure": {"cell": {"a": 10.451, "b": 14.769, "c": 9.056, "beta": 125.29}, "sites": [["Mg", "2a", 0, 0, 0], ["Mg", "2a", 0.0004, 0, 0.3446], ["Mg", "2a", 0.3174, 0, 0.0594], ["Mg", "2a", 0.3433, 0, 0.6863], ["Mg", "2a", 0.6037, 0, 0.6332], ["Mg", "4b", 0.0153, 0.3015, 0.6621], ["Mg", "4b", 0.0412, 0.3563, 0.3464], ["Mg", "4b", 0.1993, 0.1989, 0.0291], ["Mg", "4b", 0.3276, 0.327, 0.3456], ["Mg", "4b", 0.3423, 0.3421, 0.7424], ["Mg", "4b", 0.4453, 0.1572, 0.9481], ["Ga", "2a", 0.6307, 0, 0.1636], ["Al", "2a", 0.8127, 0, 0.5235], ["Al", "4b", 0.0927, 0.0927, 0.7114], ["Al", "4b", 0.1841, 0.1833, 0.531], ["Al", "4b", 0.2262, 0.4075, 0.9795], ["Al", "4b", 0.2764, 0.0907, 0.3443], ["Al", "4b", 0.4979, 0.3164, 0.1597]], "relaxed_in": "r²SCAN", "starting_structure": "a calculated one from the Materials Project"}, "ground_state": {"method": "r²SCAN", "program": "our DFT code", "energy_above_hull_meV_per_atom": 5, "magnetic_order": "none"}, "notes_on_the_results": {"notes": ["Within 1.5 eV of the Fermi level the density of states, per eV and atom and averaged over about 0.1 eV, is highest (0.48) at +0.55 eV. Within 1.5 eV of the Fermi level it is lowest (0.22) at −0.55 eV.", "The rest of the states lies in shells that aren't named, such as most elements' outer s, or in no orbital, as between the atoms. At the Fermi level it is so large that the named shells are a poor description. Most metals' empty p shells aren't projected on, so their neighbours' counts and shares take in part of that weight."]}, "run_times": {"this_property": ["Our DFT code, r²SCAN single point with density of states (29 atoms, 5×5×5 k-mesh, 9×9×9 k-mesh for the density of states): 3.5 min on 16 vCPUs (AMD EPYC)."]}}